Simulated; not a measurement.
{"series": "Core levels after a step on β-Si₃N₄(0001) with 6.0 NH₂ and 6.0 NH per nm²: SiCl₄ loses one Cl after another, the first as it arrives from the gas", "what_changes": "the number of ligands already lost", "about": "These values are gathered from the members' own records, and the series may have further members that aren't given here. A pair of members is compared in the methods that have both. The methods disagree on it if two put it in opposite orders, each by more than any stated margin, and it's otherwise too close to tell if one is within that margin. Signs are counted likewise. A percentage is null where the mean size is within the margin. Agreement between methods doesn't show that they're right.", "quantities": [{"quantity": "Si 2p3/2 binding energy from the clean face's vacuum level, in eV", "methods_and_checks": ["Plane-wave PAW DFT in VASP 6.6.1, as the difference of total energies with and without a core hole, corrected on a surface for the hole's periodic images. Each functional takes the same structure, which r²SCAN+rVV10 in our DFT code relaxed, mostly from a learned potential's proposal. Each element's binding energies are tied to one measured line, so the functionals' agreement on their size shows little, and it's their changes between members that test them. The runs have a frozen core, and on our test molecules r²SCAN's 2p shifts of Al, Si, P and S were on average 6 to 7% larger than all-electron PySCF's, by up to 0.6 eV, and some metals' were off by as large a share or more. A small shift whose initial- and final-state parts nearly cancel can be off by a larger one. A member with unlike atoms of an element gives the sort that its note names. Unless the quantity names an element, that atom can be of another element from one member to the next, as the one that binds comes first. Outside metals each face has its own zero, its vacuum level, so a change of binding energy between faces includes that of their potentials, and spectra wouldn't show it as it stands. Members can differ in their site and coverage, and their own records have the known errors."], "members": [{"member": "0", "note": "2p3/2 of Si in Cl3Si, bonded to 3 Cl, and to N of the surface; its sort is unchecked against measurements", "r²SCAN": 107.38, "HSE06": 107.46, "PBEsol": 107.15}, {"member": "1", "note": "2p3/2 of Si in Cl2Si, bonded to 2 Cl, and to 2 N of the surface; its sort is unchecked against measurements", "r²SCAN": 106.41, "HSE06": 106.48, "PBEsol": 106.22}], "agreement": {"margin": 0.1, "all methods": {"on_each_member's_sign": {"agree": 2, "disagree": 0}, "on_each_pair's_order": {"agree": 1, "disagree": 0}}, "HSE06 against r²SCAN": {"on_each_member's_sign": {"agree": 2, "disagree": 0}, "on_each_pair's_order": {"agree": 1, "disagree": 0}, "mean_difference": 0.075, "mean_absolute_difference_as_percent_of_the_mean_size": 0.1, "mean_absolute_difference_in_changes_between_members_as_percent_of_their_mean_size": 1.0}, "PBEsol against r²SCAN": {"on_each_member's_sign": {"agree": 2, "disagree": 0}, "on_each_pair's_order": {"agree": 1, "disagree": 0}, "mean_difference": -0.21, "mean_absolute_difference_as_percent_of_the_mean_size": 0.2, "mean_absolute_difference_in_changes_between_members_as_percent_of_their_mean_size": 4.1}}}, {"quantity": "Cl 2p3/2 binding energy from the clean face's vacuum level, in eV", "methods_and_checks": ["Plane-wave PAW DFT in VASP 6.6.1, as the difference of total energies with and without a core hole, corrected on a surface for the hole's periodic images. Each functional takes the same structure, which r²SCAN+rVV10 in our DFT code relaxed, mostly from a learned potential's proposal. Each element's binding energies are tied to one measured line, so the functionals' agreement on their size shows little, and it's their changes between members that test them. The runs have a frozen core, and on our test molecules r²SCAN's 2p shifts of Al, Si, P and S were on average 6 to 7% larger than all-electron PySCF's, by up to 0.6 eV, and some metals' were off by as large a share or more. A small shift whose initial- and final-state parts nearly cancel can be off by a larger one. A member with unlike atoms of an element gives the sort that its note names. Unless the quantity names an element, that atom can be of another element from one member to the next, as the one that binds comes first. Outside metals each face has its own zero, its vacuum level, so a change of binding energy between faces includes that of their potentials, and spectra wouldn't show it as it stands. Members can differ in their site and coverage, and their own records have the known errors."], "members": [{"member": "0", "note": "2p3/2 of Cl in Cl3Si, bonded to Si; its sort is unchecked against measurements", "r²SCAN": 204.57, "HSE06": 204.57, "PBEsol": 204.52}, {"member": "1", "note": "2p3/2 of Cl in Cl2Si, bonded to Si; its sort is unchecked against measurements", "r²SCAN": 203.57, "HSE06": 203.55, "PBEsol": 203.56}], "agreement": {"margin": 0.1, "all methods": {"on_each_member's_sign": {"agree": 2, "disagree": 0}, "on_each_pair's_order": {"agree": 1, "disagree": 0}}, "HSE06 against r²SCAN": {"on_each_member's_sign": {"agree": 2, "disagree": 0}, "on_each_pair's_order": {"agree": 1, "disagree": 0}, "mean_difference": -0.01, "mean_absolute_difference_as_percent_of_the_mean_size": 0.0, "mean_absolute_difference_in_changes_between_members_as_percent_of_their_mean_size": 2.0}, "PBEsol against r²SCAN": {"on_each_member's_sign": {"agree": 2, "disagree": 0}, "on_each_pair's_order": {"agree": 1, "disagree": 0}, "mean_difference": -0.03, "mean_absolute_difference_as_percent_of_the_mean_size": 0.0, "mean_absolute_difference_in_changes_between_members_as_percent_of_their_mean_size": 4.0}}}, {"quantity": "shift from the substrate's own line, of a surface atom that the species has changed, in eV", "methods_and_checks": ["Plane-wave PAW DFT in VASP 6.6.1, as the difference of total energies with and without a core hole, corrected on a surface for the hole's periodic images. Each functional takes the same structure, which r²SCAN+rVV10 in our DFT code relaxed, mostly from a learned potential's proposal. Each element's binding energies are tied to one measured line, so the functionals' agreement on their size shows little, and it's their changes between members that test them. The runs have a frozen core, and on our test molecules r²SCAN's 2p shifts of Al, Si, P and S were on average 6 to 7% larger than all-electron PySCF's, by up to 0.6 eV, and some metals' were off by as large a share or more. A small shift whose initial- and final-state parts nearly cancel can be off by a larger one. A member with unlike atoms of an element gives the sort that its note names. Unless the quantity names an element, that atom can be of another element from one member to the next, as the one that binds comes first. Outside metals each face has its own zero, its vacuum level, so a change of binding energy between faces includes that of their potentials, and spectra wouldn't show it as it stands. Members can differ in their site and coverage, and their own records have the known errors."], "members": [{"member": "0", "note": "1s of surface N bonded to H and Si, and to Si of the species; its sort is unchecked against measurements", "r²SCAN": 1.26, "HSE06": 1.27, "PBEsol": 1.2}, {"member": "1", "note": "1s of surface N bonded to H and Si, and to Si of the species; its sort is unchecked against measurements", "r²SCAN": 1.49, "HSE06": 1.48, "PBEsol": 1.41}], "agreement": {"margin": 0.1, "all methods": {"on_each_member's_sign": {"agree": 2, "disagree": 0}, "on_each_pair's_order": {"agree": 1, "disagree": 0}}, "HSE06 against r²SCAN": {"on_each_member's_sign": {"agree": 2, "disagree": 0}, "on_each_pair's_order": {"agree": 1, "disagree": 0}, "mean_difference": 0.0, "mean_absolute_difference_as_percent_of_the_mean_size": 0.7, "mean_absolute_difference_in_changes_between_members_as_percent_of_their_mean_size": 8.7}, "PBEsol against r²SCAN": {"on_each_member's_sign": {"agree": 2, "disagree": 0}, "on_each_pair's_order": {"agree": 1, "disagree": 0}, "mean_difference": -0.07, "mean_absolute_difference_as_percent_of_the_mean_size": 5.1, "mean_absolute_difference_in_changes_between_members_as_percent_of_their_mean_size": 8.7}}}]}